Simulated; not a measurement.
{"formula": "Rb2MnCr2Se6", "space_group": "C2/m", "property": "magnetic ground state among collinear orders", "method": {"name": "r²SCAN+rVV10", "program": "dft", "known_error": "On insulators without a U in our tests, it told rightly whether a magnet has a net moment or is an antiferromagnet in 124 of 135, missed measured ordered moments by 0.4 μB on average, and gave an order to 9 of 22 that really have none. Its competing phases and elements may have used any of our builds. Put on one zero, their energies agreed within 0.13 meV per atom in nine of ten, but about one magnetic run in fifty ended in another state."}, "notes": ["The moments are spins alone, and a site's is that within a sphere whose radius is about 0.4 of its atom's shortest bond.", "A label such as Se1 counts that element's sites, in the structure's order.", "Without a U, the gap in r²SCAN+rVV10 of a compound with moments on an open d shell can be several times too narrow."], "caution": "Some of these results are doubtful; see the notes after them.", "structure": {"cell": {"a": 6.423, "b": 11.119, "c": 8.195, "beta": 105.41}, "sites": [["Rb", "4g", 0, 0.168, 0], ["Mn", "2c", 0, 0, 0.5], ["Cr", "4h", 0, 0.3324, 0.5], ["Se", "4i", 0.2739, 0, 0.3283], ["Se", "8j", 0.2243, 0.1631, 0.6717]], "relaxed_in": "r²SCAN+rVV10", "starting_structure": "a calculated one from the Alexandria database"}, "values": {"magnetic_order": "ferromagnetic", "kind_of_order_is_decided_in_this_method": false, "net_moment_μB_per_formula_unit": 9.0, "magnetisation_T": 0.37, "site_moments_μB": {"Mn": 3.38, "Cr": 2.92, "Se1": -0.12, "Se2": -0.12}, "list_of_orders": [{"order": "spins opposed in none of the Cr–Mn pairs at 3.70 Å, none of the Cr–Cr pairs at 3.70 Å and all at 8.18 Å", "energy_meV_per_magnetic_atom": -0.2}, {"order": "parallel spins", "energy_meV_per_magnetic_atom": 0}, {"order": "spins opposed in half of the Cr–Mn pairs at 3.70 Å, 1/4 of the Cr–Cr pairs at 3.70 Å and 1/4 at 8.18 Å", "energy_meV_per_magnetic_atom": 21}, {"order": "spins opposed in all of the Cr–Mn pairs at 3.70 Å, all of the Cr–Cr pairs at 3.70 Å and none at 8.18 Å", "energy_meV_per_magnetic_atom": 31}, {"order": "Cr opposed to Mn (spins opposed in all of the Cr–Mn pairs at 3.70 Å, none of the Cr–Cr pairs at 3.70 Å and none at 8.18 Å)", "energy_meV_per_magnetic_atom": 57}]}, "ground_state": {"method": "r²SCAN+rVV10", "program": "dft", "energy_above_hull_meV_per_atom": 6}, "notes_on_the_results": {"notes": ["By their coarse meshes of k-points, the list's energies can be several meV off.", "The magnetic order is undecided, since the lowest states are too close to rank with confidence. One of them has opposed spins and no net moment, and the values are for another.", "This is the lowest state found from 13 collinear starts. The list's distances and energies, per Mn or Cr atom, are from rougher runs with fewer k-points, on the structure relaxed from parallel spins. With the full k-points, and relaxed only where that promised a gain, the best other state lies within 0.1 meV per Mn or Cr atom of it. The gap depends on the order: in r²SCAN+rVV10 and on the same k-points, another state, with opposed spins and no net moment, has a gap that is 0.11 eV wider. The list leaves out further states, from +31 up."]}}